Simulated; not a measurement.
{"formula": "Cu2MgO4", "space_group": "Pbcm", "property": "relaxed structure and formation energy", "method": {"name": "r²SCAN", "program": "dft", "known_error": "On oxides and halides in our tests, it missed measured formation enthalpies by 0.07 eV per atom and volumes by 1% on average. Its competing phases and elements may have used one too. Put on one zero, their energies agreed within 0.13 meV per atom in nine of ten, but about one magnetic run in fifty ended in another state."}, "notes": ["A learned potential took the relaxation's first steps, and DFT finished it. No distortion of lower symmetry was looked for, except any that an order of spins or orbitals brings, so the crystal may be unstable against one.", "The hull is built from a list of measured and predicted phases of these elements, in the same method. Most of those were relaxed by a learned potential and then loosely by DFT, which in a few left the potential's cell as it was.", "In our tests the cohesive energies of 22 transition metals missed by 0.4 eV per atom on average, and a compound carries its elements' errors in proportion.", "A label such as O1 counts that element's sites, in the structure's order.", "The formation energy is relative to fcc Cu, hcp Mg and O₂ molecules.", "The relaxed crystal is itself among the listed phases, one from the Materials Project.", "In our tests on oxides and fluorides of Cu or Ag that is beyond divalent, the gap in r²SCAN was typically 45 to 65% narrower than HSE06's, which may itself be too wide."], "caution": "Some of these results are doubtful; see the notes after them.", "values": {"formation_energy_eV_per_atom": -1.284, "energy_above_hull_meV_per_atom": 12, "cohesive_energy_eV_per_atom": 4.26, "band_gap_eV": 0.69, "gap_is_direct": false, "least_direct_gap_eV": 0.83, "density_g_per_cm3": 5.25, "volume_Å3_per_atom": 9.73, "magnetic_order": "none", "dimensions_of_bonding": 3, "is_polar": false, "nearest_neighbours_Å": {"Cu–O": 1.82, "Mg–O": 2.1}, "neighbours": {"Cu": "5 O (4 at 1.82 to 1.84 and 1 at 2.48 Å) [CuO₄ square, angles 83 to 100°; 1 more O at 2.74 Å]", "Mg": "8 O at 2.10 to 2.49 Å", "O1": "4 Cu (2 at 1.82 and 2 at 2.48 Å, the nearest two 108° apart) and 2 Mg at 2.49 Å", "O2": "2 Cu at 1.84 Å (125° apart) and 2 Mg at 2.10 and 2.12 Å", "O3": "2 Cu at 1.83 and 1.84 Å (97° apart) and 2 Mg at 2.19 and 2.24 Å"}, "shortest_distances_of_other_pairs_Å": {"Cu–Cu": 2.75, "Mg–Mg": 3.05, "Cu–Mg": 3.16}, "lowest_mixture_of_other_formulas": [{"formula": "Cu3O4", "space_group": "P2_1/c", "share_of_atoms": 0.667, "formation_energy_eV_per_atom": -0.668, "structure_is_by_analogy": true}, {"formula": "MgO", "space_group": "Fm-3m", "share_of_atoms": 0.286, "formation_energy_eV_per_atom": -2.973, "structure_is_from": "the Materials Project"}, {"formula": "O2", "space_group": "C2/m", "share_of_atoms": 0.048, "formation_energy_eV_per_atom": -0.028, "structure_is_from": "the Materials Project"}], "energy_above_that_mixture_meV_per_atom": 12}, "structure": {"cell": {"a": 3.053, "b": 9.854, "c": 9.059}, "sites": [["Cu", "8e", 0.1494, 0.1148, 0.0696], ["Mg", "4d", 0.3808, 0.8479, 0.25], ["O", "4c", 0.4978, 0.25, 0], ["O", "4d", 0.1237, 0.2005, 0.25], ["O", "8e", 0.1301, 0.0447, 0.6168]], "relaxed_in": "r²SCAN", "before_relaxation": {"source": "a calculated one from the Materials Project", "space_group": "Pbcm", "cell": {"a": 3.043, "b": 9.837, "c": 9.067}, "sites": [["Cu", "8e", 0.1531, 0.1151, 0.0698], ["Mg", "4d", 0.3759, 0.8492, 0.25], ["O", "4c", 0.5074, 0.25, 0], ["O", "4d", 0.1289, 0.2013, 0.25], ["O", "8e", 0.1348, 0.044, 0.6169]]}}, "notes_on_the_results": {"notes": ["With a gap as narrow as this crystal's, r²SCAN can put the wrong valley lowest, as it does in Ge.", "Through its 5 O, Cu shares edges with 2 Cu and 4 Mg, and corners with 5 Cu (Cu–O–Cu 89 to 162°) and 2 Mg. Through its 8 O, Mg shares faces with 2 Mg, edges with 8 Cu, and corners with 4 Cu and 2 Mg.", "Another structure of this formula, one from the Materials Project in space group I4_1/a, lies 1 meV per atom below the crystal, which counts as a tie, and its volume is about 2% smaller.", "No lower state came from starting with parallel or opposed spins.", "The band gap is indirect, from a point near k = (0, 0.4, 0.4) to a point near k = (0.33, 0, 0). The least direct gap lies at the zone-boundary point k = (0.5, 0, 0). Here k is in the reciprocal axes of the conventional cell."]}, "run_times": {"relaxation_and_ground_state": ["The learned potential PET-MAD, first guess at the structure, which DFT may not use (28 atoms): 11 s on 4 vCPUs (Intel Xeon).", "r²SCAN single point, 2 runs (28 atoms): 12 s (60 k-points, light settings) and 30 s (40 k-points, spin-polarised) on 4 vCPUs (AMD EPYC).", "r²SCAN single point, 3 runs (28 atoms): from 12 s (144 k-points) to 17 s (60 k-points, spin-polarised, light settings) on 16 vCPUs (AMD EPYC), summing to 43 s.", "r²SCAN relaxation (28 atoms, 84 k-points, 5 steps): 18 s on 16 vCPUs (AMD EPYC).", "r²SCAN single point with band energies, 2 runs (28 atoms, 90 k-points): 14 s (bands at 41 k-points) and 26 s (bands at 122 k-points) on 16 vCPUs (AMD EPYC).", "r²SCAN single point with band energies (28 atoms, 90 k-points, bands at 6 k-points): 26 s on 4 vCPUs (AMD EPYC).", "Together these used 32 vCPU-minutes."]}}